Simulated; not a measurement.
{"formula": "NiSi", "space_group": "Pnma", "property": "relaxed structure and ground state", "method": {"name": "optB88-vdW", "program": "VASP 6.6.1", "in_general": "The crystal is relaxed with density functional theory in VASP, a plane-wave PAW code, using optB88-vdW, a nonlocal van der Waals functional, with spin. DFT starts from a learned potential's guess (PET-MAD or PET-OMat) where that lies near the starting structure, and from the starting structure too where the guess goes far. A few collinear magnetic orders are tried wherever a moment survives, and the relaxation keeps the starting symmetry unless such an order lowers it. All this is at 0 K, for perfectly ordered crystals, without zero-point energy, spin–orbit coupling or a Hubbard U. VASP gives the energies, forces and stresses, and our own optimiser moves the atoms and the cell, with the stress corrected for the finite cutoff."}, "structure": {"cell": {"a": 5.184, "b": 3.379, "c": 5.635}, "sites": [["Ni", "4c", 0.0067, 0.25, 0.1903], ["Si", "4c", 0.1819, 0.25, 0.5837]], "relaxed_in": "optB88-vdW", "starting_structure": "a measured one from the Crystallography Open Database", "before_relaxation": {"space_group": "Pnma", "cell": {"a": 5.173, "b": 3.338, "c": 5.605}, "sites": [["Ni", "4c", 0.0078, 0.25, 0.1875], ["Si", "4c", 0.1787, 0.25, 0.5825]]}}, "values": {"volume_Å3_per_atom": 12.34, "density_g_per_cm3": 5.84, "formation_energy_eV_per_atom": -0.426, "band_gap_eV": 0.0, "magnetic_order": "none"}, "measured": ["Measured at an unlisted temperature: a = 5.173 Å, b = 3.338 Å and c = 5.605 Å (Lord et al., Journal of Applied Crystallography, 2015; COD 2300558). The relaxed volume is 2.0% larger. In the measured cell, the relaxed fractional coordinates put every atom within 0.02 Å of its measured place."], "notes_on_the_results": {"notes": ["Relaxed NiSi: space group Pnma, 8 atoms in the primitive cell, 12.34 Å³ per atom, 5.84 g/cm³", "Neighbours: Ni has 6 Si at 2.28 to 2.41 Å and 4 Ni (2 at 2.68 and 2 at 2.73 Å). Si has 6 Ni at 2.28 to 2.41 Å and 2 Si at 2.70 Å.", "Formation energy: −0.426 eV per atom, from ferromagnetic fcc Ni (space group Fm-3m) and Si (space group Fd-3m).", "Magnetism: no moments. No lower state came from starting with parallel spins.", "Band gap (optB88-vdW): none, so it is a metal. Its electrons could fill whole bands, but these overlap the next by at least 1.99 eV. The density of states at the Fermi level, averaged over about 0.1 eV, is 0.27 per eV per atom."]}, "run_times": {"this_calculation": ["VASP, optB88-vdW single point, 5 runs (8 atoms): from 40 s (224 k-points, light settings) to 65 s (224 k-points, spin-polarised, light settings) on 16 vCPUs, summing to 4.0 min.", "The learned potential PET-OMat, finite-difference Hessian to precondition DFT's relaxation, 2 runs (8 atoms): 10 to 12 s each on 4 vCPUs (AMD EPYC).", "VASP, optB88-vdW relaxation, 2 runs (8 atoms): 3.0 min (192 k-points, 5 steps) and 6.8 min (450 k-points, 6 steps) on 16 vCPUs.", "VASP, optB88-vdW single point with band energies (8 atoms, 450 k-points, bands at 222 k-points): 2.6 min on 16 vCPUs (AMD EPYC).", "Together these used 4.4 vCPU-hours."]}}